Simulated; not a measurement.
{"material": "β-Al₀.₂₅In₀.₂₅Ga₁.₅O₃/β-AlGaO₃ on β-Ga₂O₃(010)", "family": "junctions of β-Ga₂O₃'s alloys", "design": {"substrate": "beta-Ga2O3", "face": "010", "first": "beta-Al0.25In0.25Ga1.5O3", "second": "beta-AlGaO3"}, "junction": "β-Al₀.₂₅In₀.₂₅Ga₁.₅O₃/β-AlGaO₃ on β-Ga₂O₃(010)", "structure": "β-gallia", "substrate": "β-Ga₂O₃", "face": "(010)", "method": {"program": "dft", "version": "0.2.0 for most permittivities and relaxations of superlattices", "settings": "PAW at 520 eV. Each layer is relaxed in r²SCAN as a strained bulk crystal. Its band edges are those of a dielectric-dependent hybrid, which is PBE0 with its share of exact exchange set once to the inverse of the layer's electronic permittivity in r²SCAN. r²SCAN adds the shifts from a finer k-mesh and from spin–orbit coupling. The potentials at the atoms of an r²SCAN superlattice line up the two layers, whose middles are held while the interfaces relax, and the barriers are the mean of its two interfaces'."}, "check_against_measurements": {"summary": "The barrier for electrons was compared with 10 measured junctions of β-(Al,Ga)₂O₃ on β-Ga₂O₃ (Bhuiyan et al., 2020, 2021 and 2023; Wakabayashi et al., 2018), each a valence offset from photoemission plus measured gaps, with up to 52% Al, which was rounded to eighths. Its mean error was 0.07 eV in a value and 0.12 eV in a change between two junctions, but nine of the ten come from one laboratory and are uncertain by 0.15 to 0.2 eV, and four are on (100), which isn't offered here since its calculated value depends by up to 0.2 eV on where the alloy's cell is cut. The barrier for holes, on which the type of alignment rests, failed its check, and the face's effect, alloys with In or more Al, other substrates and the gaps are unchecked.", "properties": {"barrier for electrons": {"bar": "met", "least_change_taken_as_resolved": "0.2 eV"}}, "failed": {"barrier for holes": "an error in a change of 0.133 eV, against a bar of 0.06 and 0.125 for predicting no change"}}, "warnings": "An alloy is one small ordered cell, the interfaces are undoped, and the atoms don't vibrate. Whether a layer could be grown, or would relax its strain, separate or take another structure, is untested.", "definitions": "The barrier for electrons is the second layer's conduction edge less the first's, and that for holes is the first's valence edge less the second's. Of the four methods, the last is the result, and the only one that the check against measurements speaks of. The substrate only sets the lattice in the plane. Strain is positive under tension, against a lattice that in an alloy is interpolated linearly between calculated ones.", "barriers_from_the_first_layer_into_the_second_eV": {"r²SCAN": {"electrons": 1.011, "holes": -0.24}, "HSE06": {"electrons": 0.994, "holes": -0.196}, "dielectric-dependent hybrid": {"electrons": 1.103, "holes": -0.003}, "that hybrid with spin–orbit coupling": {"electrons": 1.102, "holes": -0.003}}, "calculated_alignment": "between straddling and staggered, as one barrier is under 0.1 eV", "layers": [{"material": "β-Al₀.₂₅In₀.₂₅Ga₁.₅O₃", "is_an_ordered_model_of_an_alloy": true, "strains_along_the_cell_vectors_in_the_plane_percent": [-0.5, -1.02], "principal_strains_in_the_plane_percent": [-1.34, -0.37], "strain_along_the_growth_percent": 0.46, "mean_bonds_A": {"In–O": 2.131, "Ga–O": 2.003, "Al–O": 1.948, "Ga–O in tetrahedra": 1.842}, "electronic_permittivity_r2scan": 3.69, "share_of_exact_exchange": 0.271, "orbitals_of_the_edges_r2scan": {"valence": {"O 2p": 0.985, "Ga 3d": 0.011}, "conduction": {"O 2s": 0.306, "O 2p": 0.038, "In 5s": 0.12, "Ga 4s": 0.487, "Ga 4p": 0.011, "Al 3s": 0.038}}, "gap_eV": {"r²SCAN": 2.966, "HSE06": 4.083, "dielectric-dependent hybrid": 5.015, "that hybrid with spin–orbit coupling": 5.016}, "structure_before_relaxing_A": {"symbols": ["O", "O", "O", "O", "O", "O", "O", "O", "O", "O", "O", "O", "In", "Ga", "Ga", "Al", "Ga", "Ga", "Ga", "Ga"], "cell": [[5.809, 0.0, 0.0], [-2.925066, 11.899769, 0.0], [0.0, 0.0, 3.08582]], "positions": [[0.156354, 1.963462, 0.0], [2.764431, 2.05866, 0.0], [0.04208, 5.902285, 0.0], [2.841854, 5.997484, 0.0], [0.119503, 9.841109, 0.0], [2.72758, 9.936307, 0.0], [4.304387, 0.047599, 1.54291], [1.582036, 3.891225, 1.54291], [4.190113, 3.986423, 1.54291], [-1.306179, 7.913346, 1.54291], [1.301898, 8.008545, 1.54291], [-1.420453, 11.85217, 1.54291], [2.990452, 4.045922, 0.0], [-0.106518, 7.853848, 0.0], [1.356015, 1.903963, 1.54291], [1.527919, 9.995806, 1.54291], [4.354899, 1.070979, 0.0], [-1.470965, 10.82879, 0.0], [-0.008432, 4.878905, 1.54291], [2.892366, 7.020864, 1.54291]]}, "structure_after_relaxing_A": {"symbols": ["O", "O", "O", "O", "O", "O", "O", "O", "O", "O", "O", "O", "In", "Ga", "Ga", "Al", "Ga", "Ga", "Ga", "Ga"], "cell": [[5.809, 0.0, 0.0], [-2.925066, 11.899769, 0.0], [0.0, 0.0, 3.084163]], "positions": [[0.108369, 1.820526, 0.0], [2.705071, 1.898684, 0.0], [0.097661, 5.990014, 0.0], [2.887297, 6.192791, 0.0], [0.155158, 9.88106, 0.0], [2.656668, 9.942785, 0.0], [4.295977, -0.058725, 1.542082], [1.487696, 3.821811, 1.542082], [4.365185, 3.966412, 1.542082], [-1.253187, 8.006634, 1.542082], [1.317648, 8.125497, 1.542082], [-1.466552, 11.758752, 1.542082], [2.988538, 4.06399, 0.0], [-0.062183, 7.920304, 0.0], [1.283253, 1.776055, 1.542082], [1.506962, 10.015277, 1.542082], [4.30332, 0.946083, 0.0], [-1.503131, 10.758053, 0.0], [0.044103, 4.976214, 1.542082], [2.921489, 7.195474, 1.542082]]}}, {"material": "β-AlGaO₃", "is_an_ordered_model_of_an_alloy": true, "strains_along_the_cell_vectors_in_the_plane_percent": [1.66, 1.85], "principal_strains_in_the_plane_percent": [1.64, 1.93], "strain_along_the_growth_percent": -1.58, "mean_bonds_A": {"Al–O": 1.942, "Ga–O in tetrahedra": 1.854}, "electronic_permittivity_r2scan": 3.37, "share_of_exact_exchange": 0.297, "orbitals_of_the_edges_r2scan": {"valence": {"O 2p": 0.981, "Ga 4p": 0.008}, "conduction": {"O 2s": 0.3, "O 2p": 0.061, "Al 3s": 0.198, "Ga 4s": 0.422, "Ga 4p": 0.018}}, "gap_eV": {"r²SCAN": 3.737, "HSE06": 4.881, "dielectric-dependent hybrid": 6.115, "that hybrid with spin–orbit coupling": 6.116}, "structure_before_relaxing_A": {"symbols": ["O", "O", "O", "O", "O", "O", "O", "O", "O", "O", "O", "O", "Al", "Al", "Al", "Al", "Ga", "Ga", "Ga", "Ga"], "cell": [[5.809, 0.0, 0.0], [-2.925066, 11.899769, 0.0], [0.0, 0.0, 2.942612]], "positions": [[0.156354, 1.963462, 0.0], [2.764431, 2.05866, 0.0], [0.04208, 5.902285, 0.0], [2.841854, 5.997484, 0.0], [0.119503, 9.841109, 0.0], [2.72758, 9.936307, 0.0], [4.304387, 0.047599, 1.471306], [1.582036, 3.891225, 1.471306], [4.190113, 3.986423, 1.471306], [-1.306179, 7.913346, 1.471306], [1.301898, 8.008545, 1.471306], [-1.420453, 11.85217, 1.471306], [2.990452, 4.045922, 0.0], [-0.106518, 7.853848, 0.0], [1.356015, 1.903963, 1.471306], [1.527919, 9.995806, 1.471306], [4.354899, 1.070979, 0.0], [-1.470965, 10.82879, 0.0], [-0.008432, 4.878905, 1.471306], [2.892366, 7.020864, 1.471306]]}, "structure_after_relaxing_A": {"symbols": ["O", "O", "O", "O", "O", "O", "O", "O", "O", "O", "O", "O", "Al", "Al", "Al", "Al", "Ga", "Ga", "Ga", "Ga"], "cell": [[5.809, 0.0, 0.0], [-2.925066, 11.899769, 0.0], [0.0, 0.0, 2.927117]], "positions": [[0.203395, 1.934882, 0.0], [2.757639, 2.091436, -0.0], [0.047462, 5.9645, 0.0], [2.836473, 5.935269, 0.0], [0.126295, 9.808333, 0.0], [2.680539, 9.964887, 0.0], [4.299005, -0.014615, 1.463558], [1.588828, 3.858448, 1.463558], [4.143072, 4.015002, 1.463558], [-1.259138, 7.884767, 1.463558], [1.295106, 8.041321, 1.463558], [-1.415071, 11.914385, 1.463558], [2.954693, 4.054115, 0.0], [-0.070759, 7.845654, -0.0], [1.391774, 1.89577, 1.463558], [1.49216, 10.003999, 1.463558], [4.36664, 1.090225, 0.0], [-1.482705, 10.809544, 0.0], [-0.020172, 4.85966, 1.463558], [2.904107, 7.040109, 1.463558]]}}], "superlattice": {"thicknesses_A": {"β-Al₀.₂₅In₀.₂₅Ga₁.₅O₃": 10.8, "β-AlGaO₃": 10.2}, "atoms_held": [2, 5, 9, 12, 16, 19, 22, 25, 29, 32, 36, 39, 44, 47, 50, 53, 58, 61, 64, 67, 71, 74, 78, 81, 85, 88, 93, 96, 100, 103, 107, 110, 113, 116, 121, 124, 127, 130, 135, 138], "structure_before_relaxing_A": {"symbols": ["O", "O", "O", "O", "O", "O", "O", "O", "O", "O", "O", "O", "O", "O", "O", "O", "O", "O", "O", "O", "O", "O", "O", "O", "O", "O", "O", "O", "O", "O", "O", "O", "O", "O", "O", "O", "O", "O", "O", "O", "O", "O", "In", "In", "In", "In", "Ga", "Ga", "Ga", "Ga", "Ga", "Ga", "Al", "Al", "Al", "Al", "Ga", "Ga", "Ga", "Ga", "Ga", "Ga", "Ga", "Ga", "Ga", "Ga", "Ga", "Ga", "Ga", "Ga", "O", "O", "O", "O", "O", "O", "O", "O", "O", "O", "O", "O", "O", "O", "O", "O", "O", "O", "O", "O", "O", "O", "O", "O", "O", "O", "O", "O", "O", "O", "O", "O", "O", "O", "O", "O", "O", "O", "O", "O", "O", "O", "Al", "Al", "Al", "Al", "Al", "Al", "Al", "Al", "Al", "Al", "Al", "Al", "Al", "Al", "Ga", "Ga", "Ga", "Ga", "Ga", "Ga", "Ga", "Ga", "Ga", "Ga", "Ga", "Ga", "Ga", "Ga"], "cell": [[5.809, 0.0, 0.0], [-2.925066, 11.899769, 0.0], [0.0, 0.0, 21.03948]], "positions": [[0.108369, 1.820526, -0.0], [0.108369, 1.820526, 3.084163], [0.108369, 1.820526, 6.168326], [0.108369, 1.820526, 9.252489], [2.705071, 1.898684, 3.084163], [2.705071, 1.898684, 6.168326], [2.705071, 1.898684, 9.252489], [0.097661, 5.990014, -0.0], [0.097661, 5.990014, 3.084163], [0.097661, 5.990014, 6.168326], [0.097661, 5.990014, 9.252489], [2.887297, 6.192791, 3.084163], [2.887297, 6.192791, 6.168326], [2.887297, 6.192791, 9.252489], [0.155158, 9.88106, -0.0], [0.155158, 9.88106, 3.084163], [0.155158, 9.88106, 6.168326], [0.155158, 9.88106, 9.252489], [2.656668, 9.942785, 3.084163], [2.656668, 9.942785, 6.168326], [2.656668, 9.942785, 9.252489], [1.370911, 11.841044, 1.542082], [1.370911, 11.841044, 4.626245], [1.370911, 11.841044, 7.710408], [1.487696, 3.821811, 1.542082], [1.487696, 3.821811, 4.626245], [1.487696, 3.821811, 7.710408], [1.487696, 3.821811, 10.794571], [4.365185, 3.966412, 1.542082], [4.365185, 3.966412, 4.626245], [4.365185, 3.966412, 7.710408], [-1.253187, 8.006634, 1.542082], [-1.253187, 8.006634, 4.626245], [-1.253187, 8.006634, 7.710408], [-1.253187, 8.006634, 10.794571], [1.317648, 8.125497, 1.542082], [1.317648, 8.125497, 4.626245], [1.317648, 8.125497, 7.710408], [-1.466552, 11.758752, 1.542082], [-1.466552, 11.758752, 4.626245], [-1.466552, 11.758752, 7.710408], [-1.466552, 11.758752, 10.794571], [2.988538, 4.06399, -0.0], [2.988538, 4.06399, 3.084163], [2.988538, 4.06399, 6.168326], [2.988538, 4.06399, 9.252489], [-0.062183, 7.920304, 3.084163], [-0.062183, 7.920304, 6.168326], [-0.062183, 7.920304, 9.252489], [1.283253, 1.776055, 1.542082], [1.283253, 1.776055, 4.626245], [1.283253, 1.776055, 7.710408], [1.506962, 10.015277, 1.542082], [1.506962, 10.015277, 4.626245], [1.506962, 10.015277, 7.710408], [1.506962, 10.015277, 10.794571], [4.30332, 0.946083, -0.0], [4.30332, 0.946083, 3.084163], [4.30332, 0.946083, 6.168326], [4.30332, 0.946083, 9.252489], [-1.503131, 10.758053, 3.084163], [-1.503131, 10.758053, 6.168326], [-1.503131, 10.758053, 9.252489], [0.044103, 4.976214, 1.542082], [0.044103, 4.976214, 4.626245], [0.044103, 4.976214, 7.710408], [2.921489, 7.195474, 1.542082], [2.921489, 7.195474, 4.626245], [2.921489, 7.195474, 7.710408], [2.921489, 7.195474, 10.794571], [0.203395, 1.934882, 12.258129], [0.203395, 1.934882, 15.185246], [0.203395, 1.934882, 18.112363], [2.757639, 2.091436, 12.258129], [2.757639, 2.091436, 15.185246], [2.757639, 2.091436, 18.112363], [2.757639, 2.091436, 0.0], [0.047462, 5.9645, 12.258129], [0.047462, 5.9645, 15.185246], [0.047462, 5.9645, 18.112363], [2.836473, 5.935269, 12.258129], [2.836473, 5.935269, 15.185246], [2.836473, 5.935269, 18.112363], [2.836473, 5.935269, 0.0], [0.126295, 9.808333, 12.258129], [0.126295, 9.808333, 15.185246], [0.126295, 9.808333, 18.112363], [2.680539, 9.964887, 12.258129], [2.680539, 9.964887, 15.185246], [2.680539, 9.964887, 18.112363], [2.680539, 9.964887, 0.0], [1.373939, 11.885154, 10.79457], [1.373939, 11.885154, 13.721687], [1.373939, 11.885154, 16.648804], [1.373939, 11.885154, 19.575921], [1.588828, 3.858448, 13.721687], [1.588828, 3.858448, 16.648804], [1.588828, 3.858448, 19.575921], [4.143072, 4.015002, 10.79457], [4.143072, 4.015002, 13.721687], [4.143072, 4.015002, 16.648804], [4.143072, 4.015002, 19.575921], [-1.259138, 7.884767, 13.721687], [-1.259138, 7.884767, 16.648804], [-1.259138, 7.884767, 19.575921], [1.295106, 8.041321, 10.79457], [1.295106, 8.041321, 13.721687], [1.295106, 8.041321, 16.648804], [1.295106, 8.041321, 19.575921], [1.509995, 0.014616, 13.721687], [1.509995, 0.014616, 16.648804], [1.509995, 0.014616, 19.575921], [2.954693, 4.054115, 12.258129], [2.954693, 4.054115, 15.185246], [2.954693, 4.054115, 18.112363], [-0.070759, 7.845654, 12.258129], [-0.070759, 7.845654, 15.185246], [-0.070759, 7.845654, 18.112363], [-0.070759, 7.845654, 0.0], [1.391774, 1.89577, 10.79457], [1.391774, 1.89577, 13.721687], [1.391774, 1.89577, 16.648804], [1.391774, 1.89577, 19.575921], [1.49216, 10.003999, 13.721687], [1.49216, 10.003999, 16.648804], [1.49216, 10.003999, 19.575921], [4.36664, 1.090225, 12.258129], [4.36664, 1.090225, 15.185246], [4.36664, 1.090225, 18.112363], [-1.482705, 10.809544, 12.258129], [-1.482705, 10.809544, 15.185246], [-1.482705, 10.809544, 18.112363], [-1.482705, 10.809544, 0.0], [-0.020172, 4.85966, 10.79457], [-0.020172, 4.85966, 13.721687], [-0.020172, 4.85966, 16.648804], [-0.020172, 4.85966, 19.575921], [2.904107, 7.040109, 13.721687], [2.904107, 7.040109, 16.648804], [2.904107, 7.040109, 19.575921]]}, "structure_after_relaxing_A": {"symbols": ["O", "O", "O", "O", "O", "O", "O", "O", "O", "O", "O", "O", "O", "O", "O", "O", "O", "O", "O", "O", "O", "O", "O", "O", "O", "O", "O", "O", "O", "O", "O", "O", "O", "O", "O", "O", "O", "O", "O", "O", "O", "O", "In", "In", "In", "In", "Ga", "Ga", "Ga", "Ga", "Ga", "Ga", "Al", "Al", "Al", "Al", "Ga", "Ga", "Ga", "Ga", "Ga", "Ga", "Ga", "Ga", "Ga", "Ga", "Ga", "Ga", "Ga", "Ga", "O", "O", "O", "O", "O", "O", "O", "O", "O", "O", "O", "O", "O", "O", "O", "O", "O", "O", "O", "O", "O", "O", "O", "O", "O", "O", "O", "O", "O", "O", "O", "O", "O", "O", "O", "O", "O", "O", "O", "O", "O", "O", "Al", "Al", "Al", "Al", "Al", "Al", "Al", "Al", "Al", "Al", "Al", "Al", "Al", "Al", "Ga", "Ga", "Ga", "Ga", "Ga", "Ga", "Ga", "Ga", "Ga", "Ga", "Ga", "Ga", "Ga", "Ga"], "cell": [[5.809, 0.0, 0.0], [-2.925066, 11.899769, 0.0], [0.0, 0.0, 21.03948]], "positions": [[0.141732, 1.873588, -0.017581], [0.104268, 1.832487, 3.091783], [0.108369, 1.820526, 6.168326], [0.145545, 1.868054, 9.304849], [2.70333, 1.9097, 3.094724], [2.705071, 1.898684, 6.168326], [2.707659, 1.918017, 9.295578], [0.069277, 6.0013, 0.027593], [0.099923, 5.992741, 3.093955], [0.097661, 5.990014, 6.168326], [0.064132, 5.93148, 9.261069], [2.895383, 6.199526, 3.092615], [2.887297, 6.192791, 6.168326], [2.867748, 6.176227, 9.207639], [0.134202, 9.826507, 0.032796], [0.153925, 9.878856, 3.084179], [0.155158, 9.88106, 6.168326], [0.145496, 9.867507, 9.257215], [2.659132, 9.925406, 3.088593], [2.656668, 9.942785, 6.168326], [2.666336, 9.950303, 9.234292], [1.371139, 11.849925, 1.563832], [1.370911, 11.841044, 4.626245], [1.377079, 11.853765, 7.717226], [1.496058, 3.829593, 1.546917], [1.487696, 3.821811, 4.626245], [1.498952, 3.818409, 7.723971], [1.538048, 3.812864, 10.888371], [4.382535, 3.942998, 1.539218], [4.365185, 3.966412, 4.626245], [4.359934, 3.940008, 7.730956], [-1.2202, 7.983793, 1.505729], [-1.253187, 8.006634, 4.626245], [-1.250191, 7.998153, 7.71318], [-1.260853, 7.936201, 10.816167], [1.297674, 8.112959, 1.515822], [1.317648, 8.125497, 4.626245], [1.310016, 8.125021, 7.714417], [-1.462536, 11.78282, 1.572338], [-1.466552, 11.758752, 4.626245], [-1.463181, 11.779729, 7.699918], [-1.443221, 11.860782, 10.740546], [3.006696, 4.07537, -0.008339], [2.994605, 4.073703, 3.079389], [2.988538, 4.06399, 6.168326], [3.002125, 4.073369, 9.300261], [-0.067039, 7.916818, 3.077328], [-0.062183, 7.920304, 6.168326], [-0.080035, 7.882741, 9.265791], [1.283362, 1.802615, 1.554144], [1.283253, 1.776055, 4.626245], [1.283238, 1.798595, 7.71804], [1.493762, 10.011606, 1.561853], [1.506962, 10.015277, 4.626245], [1.504654, 10.016791, 7.710177], [1.498062, 10.00901, 10.748263], [4.332617, 0.990391, 0.050345], [4.29949, 0.960979, 3.099101], [4.30332, 0.946083, 6.168326], [4.332626, 0.98707, 9.241014], [-1.506786, 10.757743, 3.093066], [-1.503131, 10.758053, 6.168326], [-1.497286, 10.788785, 9.242614], [0.049377, 4.981444, 1.554857], [0.044103, 4.976214, 4.626245], [0.041089, 4.95699, 7.700879], [2.929672, 7.225815, 1.569475], [2.921489, 7.195474, 4.626245], [2.916738, 7.205459, 7.696091], [2.907309, 7.112632, 10.77874], [0.206861, 1.869919, 12.24993], [0.203395, 1.934882, 15.185246], [0.204363, 1.879161, 18.103278], [2.754935, 2.063372, 12.256568], [2.757639, 2.091436, 15.185246], [2.752142, 2.069574, 18.110548], [2.707194, 1.921906, -0.000654], [0.070716, 6.005869, 12.256247], [0.047462, 5.9645, 15.185246], [0.075025, 6.009687, 18.088326], [2.83715, 5.948836, 12.215564], [2.836473, 5.935269, 15.185246], [2.843719, 5.964547, 18.146442], [2.864378, 6.16685, 0.08616], [0.127054, 9.817407, 12.256], [0.126295, 9.808333, 15.185246], [0.127206, 9.814244, 18.10227], [2.674574, 9.963685, 12.234987], [2.680539, 9.964887, 15.185246], [2.67925, 9.94815, 18.120644], [2.663244, 9.950896, 0.056772], [1.369576, 11.857838, 10.758525], [1.375498, 11.883569, 13.717155], [1.373939, 11.885154, 16.648804], [1.364953, 11.852054, 19.582829], [1.586332, 3.858721, 13.723284], [1.588828, 3.858448, 16.648804], [1.536666, 3.827899, 19.458562], [4.248301, 3.990923, 10.972684], [4.143862, 4.02882, 13.748761], [4.143072, 4.015002, 16.648804], [4.26362, 4.001665, 19.381256], [-1.261224, 7.884746, 13.722512], [-1.259138, 7.884767, 16.648804], [-1.227757, 7.929971, 19.584503], [1.305596, 8.0831, 10.803114], [1.299764, 8.046598, 13.72143], [1.295106, 8.041321, 16.648804], [1.29328, 8.075316, 19.586733], [1.511859, -0.002745, 13.710073], [1.509995, 0.014616, 16.648804], [1.484147, -0.038889, 19.602574], [2.952257, 4.038851, 12.307136], [2.954693, 4.054115, 15.185246], [2.952003, 4.053427, 18.064667], [-0.0603, 7.877996, 12.26682], [-0.070759, 7.845654, 15.185246], [-0.062222, 7.87319, 18.10289], [-0.047772, 7.899433, 0.022527], [1.356431, 1.829154, 10.769394], [1.387489, 1.87176, 13.713305], [1.391774, 1.89577, 16.648804], [1.358382, 1.832925, 19.571574], [1.49463, 10.01094, 13.714633], [1.49216, 10.003999, 16.648804], [1.491338, 10.003974, 19.596265], [4.357574, 1.064599, 12.230791], [4.36664, 1.090225, 15.185246], [4.356044, 1.075462, 18.124644], [-1.487069, 10.797668, 12.236186], [-1.482705, 10.809544, 15.185246], [-1.488242, 10.800722, 18.110794], [-1.493169, 10.771318, 0.045017], [0.016946, 4.896708, 10.799992], [-0.020628, 4.875835, 13.709756], [-0.020172, 4.85966, 16.648804], [0.023284, 4.924847, 19.555109], [2.903761, 7.033851, 13.707728], [2.904107, 7.040109, 16.648804], [2.92323, 7.13362, 19.577477]]}}, "run_times": ["r²SCAN relaxation of a strained layer in the DFT code (20 atoms): 48 s on 16 vCPUs (AMD EPYC).", "r²SCAN bands and permittivity of a strained layer in the DFT code (20 atoms): 122 s on 16 vCPUs (AMD EPYC).", "r²SCAN, HSE06, dielectric-dependent hybrid and spin–orbit levels of a strained layer in the DFT code (20 atoms): 103 s on 16 vCPUs (AMD EPYC).", "r²SCAN relaxation of a strained layer in the DFT code (20 atoms): 23 s on 16 vCPUs (AMD EPYC).", "r²SCAN bands and permittivity of a strained layer in the DFT code (20 atoms): 193 s on 16 vCPUs (AMD EPYC).", "r²SCAN, HSE06, dielectric-dependent hybrid and spin–orbit levels of a strained layer in the DFT code (20 atoms): 45 s on 16 vCPUs (AMD EPYC).", "r²SCAN relaxation of the superlattice (140 atoms): 119 s on 16 vCPUs (AMD EPYC)."]}